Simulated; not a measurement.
{"formula": "C5H9N2O8Tb", "space_group": "C222_1", "property": "infrared spectrum", "method": {"name": "r²SCAN+rVV10, from the harmonic vibrations at Γ and the Born charges, with the response to a field in r²SCAN", "program": "our DFT code", "known_error": "In our tests of r²SCAN on 200 measured infrared and Raman lines of 41 crystals, half of the frequencies were within 1.6% and nine in ten within 7%, soft ones worst, but no intensity was compared with a measurement; none of those tests used our PAW files with 4f in the core."}, "notes": ["By symmetry, the optical modes are 34A, seen in Raman spectra alone; and 40B1 + 35B2 + 38B3, seen in both Raman and infrared spectra.", "Only a few kinds of bond are examined in naming a mode's motion, so it may also stretch others.", "The lines are at their harmonic, transverse frequencies. Stability away from Γ wasn't calculated. Intensities are areas, averaged over directions and for a mole of the formula as it's written. A relative one has the largest as 100, and is null where symmetry forbids the line. Brackets give the direction of the field that is absorbed. Only the main shares of the kinetic energy are given.", "Harmonic stretches of bonds to H lie several per cent above the real ones.", "The remaining notes are on the crystal's structure and ground state.", "Tb is calculated as trivalent, with its 4f electrons held in the core, so their moment and levels are left out. Its PAW file is pslibrary's, regenerated with an added f projector that was set by agreement with VASP.", "Tb's filled 4f level can really lie above the anions' bands, and narrow the gap greatly.", "The gap in r²SCAN+rVV10 is usually too narrow, unless a real 4f level lies inside it."], "caution": "Some of these results are doubtful; see the notes after them.", "structure": {"cell": {"a": 6.628, "b": 18.475, "c": 8.387}, "sites": [["N", "8c", 0.1399, 0.0603, 0.3333], ["H", "4a", 0.2571, 0, 0], ["H", "4b", 0, 0.1521, 0.25], ["H", "4b", 0, 0.8137, 0.25], ["H", "8c", 0.1583, 0.0055, 0.3276], ["H", "8c", 0.1915, 0.2104, 0.0482], ["H", "8c", 0.2365, 0.091, 0.3996], ["Tb", "4b", 0, 0.3568, 0.25], ["C", "4a", 0.4237, 0, 0], ["C", "4b", 0, 0.0932, 0.25], ["C", "4b", 0, 0.8733, 0.25], ["C", "8c", 0.2282, 0.2567, 0.97], ["O", "8c", 0.0142, 0.4495, 0.0692], ["O", "8c", 0.1649, 0.095, 0.7742], ["O", "8c", 0.1751, 0.3185, 0.0158], ["O", "8c", 0.1796, 0.2557, 0.3423]], "relaxed_in": "r²SCAN+rVV10", "starting_structure": "a measured one from the Crystallography Open Database"}, "values": {"infrared_active_lines": 113, "strongest_line_cm-1": 1624, "its_intensity_km_per_mol": 1638, "total_intensity_km_per_mol": 14532, "highest_polar_longitudinal_frequency_cm-1": 3483, "lines": [{"frequency_cm-1": 27, "symmetry": "B3 (∥ a)", "relative_intensity": 0, "raman_active": true, "kinetic_energy": "O 57%, N 20%"}, {"frequency_cm-1": 44, "symmetry": "B1 (∥ c)", "relative_intensity": 0, "raman_active": true, "kinetic_energy": "O 40%, Tb 27%, C 15%"}, {"frequency_cm-1": 51, "symmetry": "B1 (∥ c)", "relative_intensity": 0, "raman_active": true, "kinetic_energy": "N 42%, H 19%, O 15%", "motion": "turns HC(NH₂)₂ groups"}, {"frequency_cm-1": 67, "symmetry": "A", "relative_intensity": null, "raman_active": true, "kinetic_energy": "O 60%, C 22%", "motion": "shifts HCO₂ groups"}, {"frequency_cm-1": 73, "symmetry": "B3 (∥ a)", "relative_intensity": 1, "raman_active": true, "kinetic_energy": "C 43%, H 30%, N 25%"}, {"frequency_cm-1": 73, "symmetry": "B1 (∥ c)", "relative_intensity": 0, "raman_active": true, "kinetic_energy": "O 66%, C 17%", "motion": "shifts HCO₂ groups"}, {"frequency_cm-1": 76, "symmetry": "A", "relative_intensity": null, "raman_active": true, "kinetic_energy": "O 44%, C 40%", "motion": "shifts HCO₂ groups"}, {"frequency_cm-1": 79, "symmetry": "B1 (∥ c)", "relative_intensity": 0, "raman_active": true, "kinetic_energy": "N 50%, C 25%", "motion": "shifts HC(NH₂)₂ groups"}, {"frequency_cm-1": 84, "symmetry": "B3 (∥ a)", "relative_intensity": 0, "raman_active": true, "kinetic_energy": "N 38%, O 22%, C 19%"}, {"frequency_cm-1": 88, "symmetry": "B2 (∥ b)", "relative_intensity": 0, "raman_active": true, "kinetic_energy": "O 63%, C 17%, N 15%"}, {"frequency_cm-1": 90, "symmetry": "B3 (∥ a)", "relative_intensity": 0, "raman_active": true, "kinetic_energy": "O 49%, Tb 20%, C 18%"}, {"frequency_cm-1": 96, "symmetry": "A", "relative_intensity": null, "raman_active": true, "kinetic_energy": "O 45%, H 23%, C 19%", "motion": "turns HCO₂ groups"}, {"frequency_cm-1": 97, "symmetry": "B2 (∥ b)", "relative_intensity": 0, "raman_active": true, "kinetic_energy": "O 88%", "motion": "turns HCO₂ groups"}, {"frequency_cm-1": 98, "symmetry": "B1 (∥ c)", "relative_intensity": 0, "raman_active": true, "kinetic_energy": "O 57%, C 18%", "motion": "shifts HCO₂ groups"}, {"frequency_cm-1": 101, "symmetry": "B3 (∥ a)", "relative_intensity": 0, "raman_active": true, "kinetic_energy": "N 35%, O 23%, C 20%"}, {"frequency_cm-1": 112, "symmetry": "A", "relative_intensity": null, "raman_active": true, "kinetic_energy": "O 40%, N 35%, C 16%"}, {"frequency_cm-1": 112, "symmetry": "B2 (∥ b)", "relative_intensity": 0, "raman_active": true, "kinetic_energy": "N 59%, H 16%", "motion": "turns HC(NH₂)₂ groups"}, {"frequency_cm-1": 117, "symmetry": "B3 (∥ a)", "relative_intensity": 0, "raman_active": true, "kinetic_energy": "O 35%, N 27%, C 21%"}, {"frequency_cm-1": 118, "symmetry": "B1 (∥ c)", "relative_intensity": 0, "raman_active": true, "kinetic_energy": "C 39%, H 26%, Tb 19%"}, {"frequency_cm-1": 123, "symmetry": "B1 (∥ c)", "relative_intensity": 1, "raman_active": true, "kinetic_energy": "N 54%, C 17%", "motion": "shifts HC(NH₂)₂ groups"}, {"frequency_cm-1": 124, "symmetry": "B2 (∥ b)", "relative_intensity": 0, "raman_active": true, "kinetic_energy": "N 30%, C 23%, Tb 21%"}, {"frequency_cm-1": 130, "symmetry": "B3 (∥ a)", "relative_intensity": 0, "raman_active": true, "kinetic_energy": "O 57%, C 17%", "motion": "shifts HCO₂ groups"}, {"frequency_cm-1": 142, "symmetry": "A", "relative_intensity": null, "raman_active": true, "kinetic_energy": "N 63%, O 18%", "motion": "turns HC(NH₂)₂ groups"}, {"frequency_cm-1": 151, "symmetry": "A", "relative_intensity": null, "raman_active": true, "kinetic_energy": "O 49%, Tb 31%"}, {"frequency_cm-1": 151, "symmetry": "B2 (∥ b)", "relative_intensity": 1, "raman_active": true, "kinetic_energy": "O 68%, C 24%", "motion": "shifts HCO₂ groups"}, {"frequency_cm-1": 152, "symmetry": "B3 (∥ a)", "relative_intensity": 7, "raman_active": true, "kinetic_energy": "O 59%, Tb 19%", "motion": "shifts HCO₂ groups"}, {"frequency_cm-1": 155, "symmetry": "B1 (∥ c)", "relative_intensity": 5, "raman_active": true, "kinetic_energy": "O 60%, Tb 16%"}, {"frequency_cm-1": 156, "symmetry": "A", "relative_intensity": null, "raman_active": true, "kinetic_energy": "O 45%, N 19%, C 19%"}, {"frequency_cm-1": 157, "symmetry": "B2 (∥ b)", "relative_intensity": 4, "raman_active": true, "kinetic_energy": "C 35%, O 24%, H 22%"}, {"frequency_cm-1": 159, "symmetry": "B3 (∥ a)", "relative_intensity": 0, "raman_active": true, "kinetic_energy": "O 51%, Tb 25%"}, {"frequency_cm-1": 164, "symmetry": "B1 (∥ c)", "relative_intensity": 0, "raman_active": true, "kinetic_energy": "O 76%"}, {"frequency_cm-1": 165, "symmetry": "B2 (∥ b)", "relative_intensity": 7, "raman_active": true, "kinetic_energy": "O 56%, C 18%, H 15%"}, {"frequency_cm-1": 171, "symmetry": "B1 (∥ c)", "relative_intensity": 3, "raman_active": true, "kinetic_energy": "O 63%, C 19%", "motion": "turns HCO₂ groups"}, {"frequency_cm-1": 179, "symmetry": "A", "relative_intensity": null, "raman_active": true, "kinetic_energy": "O 70%"}, {"frequency_cm-1": 179, "symmetry": "B3 (∥ a)", "relative_intensity": 6, "raman_active": true, "kinetic_energy": "O 46%, C 22%, Tb 18%", "motion": "shifts HCO₂ groups"}, {"frequency_cm-1": 180, "symmetry": "B2 (∥ b)", "relative_intensity": 2, "raman_active": true, "kinetic_energy": "O 45%, C 36%, H 16%"}, {"frequency_cm-1": 192, "symmetry": "B1 (∥ c)", "relative_intensity": 2, "raman_active": true, "kinetic_energy": "C 38%, H 34%, O 19%", "motion": "turns HCO₂ groups"}, {"frequency_cm-1": 194, "symmetry": "B1 (∥ c)", "relative_intensity": 0, "raman_active": true, "kinetic_energy": "O 67%", "motion": "turns HCO₂ groups"}, {"frequency_cm-1": 195, "symmetry": "B3 (∥ a)", "relative_intensity": 0, "raman_active": true, "kinetic_energy": "O 54%, C 17%", "motion": "turns HCO₂ groups"}, {"frequency_cm-1": 200, "symmetry": "A", "relative_intensity": null, "raman_active": true, "kinetic_energy": "O 72%", "motion": "shifts HCO₂ groups"}, {"frequency_cm-1": 206, "symmetry": "B2 (∥ b)", "relative_intensity": 2, "raman_active": true, "kinetic_energy": "O 76%", "motion": "turns HCO₂ groups"}, {"frequency_cm-1": 210, "symmetry": "B1 (∥ c)", "relative_intensity": 6, "raman_active": true, "kinetic_energy": "O 33%, C 29%, H 22%", "motion": "turns HCO₂ groups"}, {"frequency_cm-1": 211, "symmetry": "A", "relative_intensity": null, "raman_active": true, "kinetic_energy": "O 88%", "motion": "turns HCO₂ groups"}, {"frequency_cm-1": 225, "symmetry": "B3 (∥ a)", "relative_intensity": 0, "raman_active": true, "kinetic_energy": "O 44%, C 20%, H 19%", "motion": "turns HCO₂ groups"}, {"frequency_cm-1": 226, "symmetry": "B2 (∥ b)", "relative_intensity": 1, "raman_active": true, "kinetic_energy": "O 75%, C 15%", "motion": "turns HCO₂ groups"}, {"frequency_cm-1": 230, "symmetry": "A", "relative_intensity": null, "raman_active": true, "kinetic_energy": "O 73%", "motion": "turns HCO₂ groups"}, {"frequency_cm-1": 231, "symmetry": "B1 (∥ c)", "relative_intensity": 0, "raman_active": true, "kinetic_energy": "O 62%, C 22%"}, {"frequency_cm-1": 232, "symmetry": "B2 (∥ b)", "relative_intensity": 0, "raman_active": true, "kinetic_energy": "O 68%"}, {"frequency_cm-1": 234, "symmetry": "B3 (∥ a)", "relative_intensity": 0, "raman_active": true, "kinetic_energy": "O 83%", "motion": "turns HCO₂ groups"}, {"frequency_cm-1": 247, "symmetry": "A", "relative_intensity": null, "raman_active": true, "kinetic_energy": "O 85%", "motion": "turns HCO₂ groups"}, {"frequency_cm-1": 247, "symmetry": "B3 (∥ a)", "relative_intensity": 0, "raman_active": true, "kinetic_energy": "O 91%", "motion": "turns HCO₂ groups"}, {"frequency_cm-1": 247, "symmetry": "B2 (∥ b)", "relative_intensity": 0, "raman_active": true, "kinetic_energy": "O 76%", "motion": "turns HCO₂ groups"}, {"frequency_cm-1": 259, "symmetry": "B1 (∥ c)", "relative_intensity": 0, "raman_active": true, "kinetic_energy": "O 89%", "motion": "turns HCO₂ groups"}, {"frequency_cm-1": 266, "symmetry": "B3 (∥ a)", "relative_intensity": 0, "raman_active": true, "kinetic_energy": "O 66%, C 23%"}, {"frequency_cm-1": 270, "symmetry": "B1 (∥ c)", "relative_intensity": 2, "raman_active": true, "kinetic_energy": "O 71%, C 17%", "motion": "shifts HCO₂ groups"}, {"frequency_cm-1": 273, "symmetry": "A", "relative_intensity": null, "raman_active": true, "kinetic_energy": "O 78%, C 17%", "motion": "shifts HCO₂ groups"}, {"frequency_cm-1": 280, "symmetry": "B3 (∥ a)", "relative_intensity": 12, "raman_active": true, "kinetic_energy": "O 81%", "motion": "shifts HCO₂ groups"}, {"frequency_cm-1": 281, "symmetry": "B1 (∥ c)", "relative_intensity": 3, "raman_active": true, "kinetic_energy": "O 84%", "motion": "shifts HCO₂ groups"}, {"frequency_cm-1": 296, "symmetry": "B2 (∥ b)", "relative_intensity": 13, "raman_active": true, "kinetic_energy": "O 71%, Tb 15%", "motion": "shifts HCO₂ groups"}, {"frequency_cm-1": 302, "symmetry": "B1 (∥ c)", "relative_intensity": 7, "raman_active": true, "kinetic_energy": "O 70%, C 20%", "motion": "shifts HCO₂ groups"}, {"frequency_cm-1": 310, "symmetry": "B3 (∥ a)", "relative_intensity": 0, "raman_active": true, "kinetic_energy": "H 43%, C 39%, N 15%", "motion": "turns HC(NH₂)₂ groups"}, {"frequency_cm-1": 310, "symmetry": "B1 (∥ c)", "relative_intensity": 0, "raman_active": true, "kinetic_energy": "H 43%, C 38%", "motion": "turns HC(NH₂)₂ groups"}, {"frequency_cm-1": 345, "symmetry": "B2 (∥ b)", "relative_intensity": 0, "raman_active": true, "kinetic_energy": "O 79%, C 20%", "motion": "shifts HCO₂ groups"}, {"frequency_cm-1": 519, "symmetry": "A", "relative_intensity": null, "raman_active": true, "kinetic_energy": "H 44%, N 32%, C 24%", "motion": "bends HC(NH₂)₂ groups"}, {"frequency_cm-1": 522, "symmetry": "B2 (∥ b)", "relative_intensity": 5, "raman_active": true, "kinetic_energy": "H 44%, N 32%, C 24%", "motion": "bends HC(NH₂)₂ groups"}, {"frequency_cm-1": 727, "symmetry": "B1 (∥ c)", "relative_intensity": 23, "raman_active": true, "kinetic_energy": "H 79%, N 16%", "motion": "bends HC(NH₂)₂ groups"}, {"frequency_cm-1": 737, "symmetry": "B2 (∥ b)", "relative_intensity": 0, "raman_active": true, "kinetic_energy": "H 86%", "motion": "bends HC(NH₂)₂ groups"}, {"frequency_cm-1": 769, "symmetry": "A", "relative_intensity": null, "raman_active": true, "kinetic_energy": "H 74%", "motion": "bends HC(NH₂)₂ groups"}, {"frequency_cm-1": 784, "symmetry": "B3 (∥ a)", "relative_intensity": 15, "raman_active": true, "kinetic_energy": "H 73%", "motion": "bends HC(NH₂)₂ groups"}, {"frequency_cm-1": 791, "symmetry": "B2 (∥ b)", "relative_intensity": 2, "raman_active": true, "kinetic_energy": "O 53%, H 30%, C 17%", "motion": "bends HCO₂ groups"}, {"frequency_cm-1": 794, "symmetry": "A", "relative_intensity": null, "raman_active": true, "kinetic_energy": "O 52%, H 32%, C 16%", "motion": "bends HCO₂ groups"}, {"frequency_cm-1": 797, "symmetry": "B3 (∥ a)", "relative_intensity": 0, "raman_active": true, "kinetic_energy": "O 72%, C 25%", "motion": "bends HCO₂ groups"}, {"frequency_cm-1": 801, "symmetry": "A", "relative_intensity": null, "raman_active": true, "kinetic_energy": "O 66%, C 24%", "motion": "bends HCO₂ groups"}, {"frequency_cm-1": 801, "symmetry": "B1 (∥ c)", "relative_intensity": 3, "raman_active": true, "kinetic_energy": "O 73%, C 24%", "motion": "bends HCO₂ groups"}, {"frequency_cm-1": 808, "symmetry": "B3 (∥ a)", "relative_intensity": 1, "raman_active": true, "kinetic_energy": "O 61%, C 24%", "motion": "bends HCO₂ groups"}, {"frequency_cm-1": 809, "symmetry": "A", "relative_intensity": null, "raman_active": true, "kinetic_energy": "O 64%, C 25%", "motion": "bends HCO₂ groups"}, {"frequency_cm-1": 809, "symmetry": "B2 (∥ b)", "relative_intensity": 7, "raman_active": true, "kinetic_energy": "O 71%, C 23%", "motion": "bends HCO₂ groups"}, {"frequency_cm-1": 823, "symmetry": "B2 (∥ b)", "relative_intensity": 0, "raman_active": true, "kinetic_energy": "H 69%, O 23%", "motion": "bends HC(NH₂)₂ groups"}, {"frequency_cm-1": 832, "symmetry": "A", "relative_intensity": null, "raman_active": true, "kinetic_energy": "H 69%, O 22%", "motion": "bends HC(NH₂)₂ groups"}, {"frequency_cm-1": 866, "symmetry": "B3 (∥ a)", "relative_intensity": 0, "raman_active": true, "kinetic_energy": "H 77%, C 19%", "motion": "bends HC(NH₂)₂ groups"}, {"frequency_cm-1": 870, "symmetry": "B1 (∥ c)", "relative_intensity": 1, "raman_active": true, "kinetic_energy": "H 79%, C 18%", "motion": "bends HC(NH₂)₂ groups"}, {"frequency_cm-1": 1056, "symmetry": "B3 (∥ a)", "relative_intensity": 0, "raman_active": true, "kinetic_energy": "H 81%", "motion": "bends HC(NH₂)₂ groups"}, {"frequency_cm-1": 1058, "symmetry": "B1 (∥ c)", "relative_intensity": 0, "raman_active": true, "kinetic_energy": "H 63%, C 29%", "motion": "bends HCO₂ groups"}, {"frequency_cm-1": 1059, "symmetry": "A", "relative_intensity": null, "raman_active": true, "kinetic_energy": "H 55%, C 39%", "motion": "bends HCO₂ groups"}, {"frequency_cm-1": 1061, "symmetry": "B3 (∥ a)", "relative_intensity": 0, "raman_active": true, "kinetic_energy": "H 61%, C 31%", "motion": "bends HCO₂ groups"}, {"frequency_cm-1": 1061, "symmetry": "B2 (∥ b)", "relative_intensity": 0, "raman_active": true, "kinetic_energy": "H 55%, C 39%", "motion": "bends HCO₂ groups"}, {"frequency_cm-1": 1062, "symmetry": "B1 (∥ c)", "relative_intensity": 1, "raman_active": true, "kinetic_energy": "H 78%", "motion": "bends HC(NH₂)₂ groups"}, {"frequency_cm-1": 1078, "symmetry": "B1 (∥ c)", "relative_intensity": 0, "raman_active": true, "kinetic_energy": "H 58%, C 36%", "motion": "bends HCO₂ groups"}, {"frequency_cm-1": 1078, "symmetry": "B2 (∥ b)", "relative_intensity": 0, "raman_active": true, "kinetic_energy": "H 58%, C 37%", "motion": "bends HCO₂ groups"}, {"frequency_cm-1": 1081, "symmetry": "B3 (∥ a)", "relative_intensity": 0, "raman_active": true, "kinetic_energy": "H 58%, C 37%", "motion": "bends HCO₂ groups"}, {"frequency_cm-1": 1082, "symmetry": "B1 (∥ c)", "relative_intensity": 0, "raman_active": true, "kinetic_energy": "H 58%, C 37%", "motion": "bends HCO₂ groups"}, {"frequency_cm-1": 1137, "symmetry": "B2 (∥ b)", "relative_intensity": 6, "raman_active": true, "kinetic_energy": "N 50%, H 47%", "motion": "bends HC(NH₂)₂ groups"}, {"frequency_cm-1": 1139, "symmetry": "A", "relative_intensity": null, "raman_active": true, "kinetic_energy": "N 51%, H 47%", "motion": "bends HC(NH₂)₂ groups"}, {"frequency_cm-1": 1147, "symmetry": "B1 (∥ c)", "relative_intensity": 2, "raman_active": true, "kinetic_energy": "H 86%", "motion": "bends HC(NH₂)₂ groups"}, {"frequency_cm-1": 1150, "symmetry": "B3 (∥ a)", "relative_intensity": 0, "raman_active": true, "kinetic_energy": "H 86%", "motion": "bends HC(NH₂)₂ groups"}, {"frequency_cm-1": 1354, "symmetry": "B3 (∥ a)", "relative_intensity": 8, "raman_active": true, "kinetic_energy": "H 80%, N 16%", "motion": "bends HC(NH₂)₂ groups"}, {"frequency_cm-1": 1354, "symmetry": "B1 (∥ c)", "relative_intensity": 0, "raman_active": true, "kinetic_energy": "H 81%", "motion": "bends HC(NH₂)₂ groups"}, {"frequency_cm-1": 1359, "symmetry": "B1 (∥ c)", "relative_intensity": 6, "raman_active": true, "kinetic_energy": "H 86%", "motion": "bends HCO₂ groups"}, {"frequency_cm-1": 1362, "symmetry": "B2 (∥ b)", "relative_intensity": 10, "raman_active": true, "kinetic_energy": "H 88%", "motion": "bends HCO₂ groups"}, {"frequency_cm-1": 1382, "symmetry": "B3 (∥ a)", "relative_intensity": 0, "raman_active": true, "kinetic_energy": "H 73%, O 20%", "motion": "bends HCO₂ groups"}, {"frequency_cm-1": 1383, "symmetry": "A", "relative_intensity": null, "raman_active": true, "kinetic_energy": "H 59%, O 27%", "motion": "bends HCO₂ groups"}, {"frequency_cm-1": 1388, "symmetry": "B1 (∥ c)", "relative_intensity": 16, "raman_active": true, "kinetic_energy": "H 61%, O 26%", "motion": "bends HCO₂ groups"}, {"frequency_cm-1": 1389, "symmetry": "B2 (∥ b)", "relative_intensity": 10, "raman_active": true, "kinetic_energy": "O 53%, C 38%", "motion": "stretches C–O symmetrically"}, {"frequency_cm-1": 1390, "symmetry": "A", "relative_intensity": null, "raman_active": true, "kinetic_energy": "O 50%, C 36%", "motion": "stretches C–O symmetrically"}, {"frequency_cm-1": 1392, "symmetry": "B2 (∥ b)", "relative_intensity": 2, "raman_active": true, "kinetic_energy": "H 68%, O 20%", "motion": "bends HCO₂ groups"}, {"frequency_cm-1": 1392, "symmetry": "B3 (∥ a)", "relative_intensity": 3, "raman_active": true, "kinetic_energy": "O 45%, C 30%, H 25%", "motion": "stretches C–O symmetrically"}, {"frequency_cm-1": 1395, "symmetry": "B1 (∥ c)", "relative_intensity": 0, "raman_active": true, "kinetic_energy": "H 41%, O 36%, C 22%", "motion": "stretches C–O symmetrically"}, {"frequency_cm-1": 1397, "symmetry": "A", "relative_intensity": null, "raman_active": true, "kinetic_energy": "O 47%, C 33%, H 19%", "motion": "stretches C–O symmetrically"}, {"frequency_cm-1": 1401, "symmetry": "B3 (∥ a)", "relative_intensity": 8, "raman_active": true, "kinetic_energy": "H 78%, O 16%", "motion": "bends HCO₂ groups"}, {"frequency_cm-1": 1402, "symmetry": "B1 (∥ c)", "relative_intensity": 0, "raman_active": true, "kinetic_energy": "H 76%, O 17%", "motion": "bends HCO₂ groups"}, {"frequency_cm-1": 1402, "symmetry": "B2 (∥ b)", "relative_intensity": 14, "raman_active": true, "kinetic_energy": "O 43%, C 31%, H 25%", "motion": "stretches C–O symmetrically"}, {"frequency_cm-1": 1413, "symmetry": "A", "relative_intensity": null, "raman_active": true, "kinetic_energy": "C 38%, H 32%, N 16%"}, {"frequency_cm-1": 1415, "symmetry": "B2 (∥ b)", "relative_intensity": 1, "raman_active": true, "kinetic_energy": "H 39%, C 38%, N 19%"}, {"frequency_cm-1": 1422, "symmetry": "B3 (∥ a)", "relative_intensity": 14, "raman_active": true, "kinetic_energy": "O 58%, C 37%", "motion": "stretches C–O symmetrically"}, {"frequency_cm-1": 1430, "symmetry": "A", "relative_intensity": null, "raman_active": true, "kinetic_energy": "O 48%, C 38%", "motion": "stretches C–O symmetrically"}, {"frequency_cm-1": 1535, "symmetry": "B1 (∥ c)", "relative_intensity": 4, "raman_active": true, "kinetic_energy": "H 75%, C 20%", "motion": "bends HC(NH₂)₂ groups"}, {"frequency_cm-1": 1550, "symmetry": "B3 (∥ a)", "relative_intensity": 25, "raman_active": true, "kinetic_energy": "H 74%, C 21%", "motion": "bends HC(NH₂)₂ groups"}, {"frequency_cm-1": 1599, "symmetry": "B3 (∥ a)", "relative_intensity": 5, "raman_active": true, "kinetic_energy": "C 68%, O 22%", "motion": "stretches C–O antisymmetrically"}, {"frequency_cm-1": 1599, "symmetry": "B1 (∥ c)", "relative_intensity": 6, "raman_active": true, "kinetic_energy": "C 69%, O 24%", "motion": "stretches C–O antisymmetrically"}, {"frequency_cm-1": 1602, "symmetry": "B2 (∥ b)", "relative_intensity": 91, "raman_active": true, "kinetic_energy": "H 49%, C 30%"}, {"frequency_cm-1": 1604, "symmetry": "A", "relative_intensity": null, "raman_active": true, "kinetic_energy": "C 64%, O 21%", "motion": "stretches C–O antisymmetrically"}, {"frequency_cm-1": 1612, "symmetry": "B1 (∥ c)", "relative_intensity": 0, "raman_active": true, "kinetic_energy": "C 62%, O 21%, H 16%", "motion": "stretches C–O antisymmetrically"}, {"frequency_cm-1": 1624, "symmetry": "B1 (∥ c)", "relative_intensity": 100, "raman_active": true, "kinetic_energy": "C 68%, O 24%", "motion": "stretches C–O antisymmetrically"}, {"frequency_cm-1": 1625, "symmetry": "B3 (∥ a)", "relative_intensity": 79, "raman_active": true, "kinetic_energy": "C 61%, O 22%, H 16%", "motion": "stretches C–O antisymmetrically"}, {"frequency_cm-1": 1632, "symmetry": "B2 (∥ b)", "relative_intensity": 59, "raman_active": true, "kinetic_energy": "C 43%, H 34%, O 15%", "motion": "stretches C–O antisymmetrically"}, {"frequency_cm-1": 1637, "symmetry": "A", "relative_intensity": null, "raman_active": true, "kinetic_energy": "H 77%, N 16%", "motion": "bends HC(NH₂)₂ groups"}, {"frequency_cm-1": 1710, "symmetry": "B2 (∥ b)", "relative_intensity": 3, "raman_active": true, "kinetic_energy": "C 68%, O 30%", "motion": "stretches C–O antisymmetrically"}, {"frequency_cm-1": 1719, "symmetry": "B1 (∥ c)", "relative_intensity": 15, "raman_active": true, "kinetic_energy": "C 57%, N 27%, H 15%", "motion": "stretches C–N antisymmetrically"}, {"frequency_cm-1": 1738, "symmetry": "B3 (∥ a)", "relative_intensity": 27, "raman_active": true, "kinetic_energy": "C 55%, N 28%, H 17%", "motion": "stretches C–N antisymmetrically"}, {"frequency_cm-1": 2943, "symmetry": "A", "relative_intensity": null, "raman_active": true, "kinetic_energy": "H 93%", "motion": "stretches C–H"}, {"frequency_cm-1": 2944, "symmetry": "B1 (∥ c)", "relative_intensity": 4, "raman_active": true, "kinetic_energy": "H 92%", "motion": "stretches C–H"}, {"frequency_cm-1": 2944, "symmetry": "B3 (∥ a)", "relative_intensity": 1, "raman_active": true, "kinetic_energy": "H 93%", "motion": "stretches C–H"}, {"frequency_cm-1": 2948, "symmetry": "B2 (∥ b)", "relative_intensity": 11, "raman_active": true, "kinetic_energy": "H 92%", "motion": "stretches C–H"}, {"frequency_cm-1": 2964, "symmetry": "A", "relative_intensity": null, "raman_active": true, "kinetic_energy": "H 92%", "motion": "stretches C–H"}, {"frequency_cm-1": 2964, "symmetry": "B3 (∥ a)", "relative_intensity": 9, "raman_active": true, "kinetic_energy": "H 92%", "motion": "stretches C–H"}, {"frequency_cm-1": 2993, "symmetry": "B2 (∥ b)", "relative_intensity": 6, "raman_active": true, "kinetic_energy": "H 92%", "motion": "stretches C–H"}, {"frequency_cm-1": 2994, "symmetry": "A", "relative_intensity": null, "raman_active": true, "kinetic_energy": "H 92%", "motion": "stretches C–H"}, {"frequency_cm-1": 3133, "symmetry": "B2 (∥ b)", "relative_intensity": 3, "raman_active": true, "kinetic_energy": "H 91%", "motion": "stretches C–H"}, {"frequency_cm-1": 3133, "symmetry": "A", "relative_intensity": null, "raman_active": true, "kinetic_energy": "H 91%", "motion": "stretches C–H"}, {"frequency_cm-1": 3325, "symmetry": "B1 (∥ c)", "relative_intensity": 19, "raman_active": true, "kinetic_energy": "H 96%", "motion": "stretches N–H symmetrically"}, {"frequency_cm-1": 3327, "symmetry": "B3 (∥ a)", "relative_intensity": 33, "raman_active": true, "kinetic_energy": "H 96%", "motion": "stretches N–H symmetrically"}, {"frequency_cm-1": 3371, "symmetry": "A", "relative_intensity": null, "raman_active": true, "kinetic_energy": "H 96%", "motion": "stretches N–H symmetrically"}, {"frequency_cm-1": 3372, "symmetry": "B2 (∥ b)", "relative_intensity": 6, "raman_active": true, "kinetic_energy": "H 96%", "motion": "stretches N–H symmetrically"}, {"frequency_cm-1": 3457, "symmetry": "B3 (∥ a)", "relative_intensity": 11, "raman_active": true, "kinetic_energy": "H 90%", "motion": "stretches N–H antisymmetrically"}, {"frequency_cm-1": 3458, "symmetry": "B1 (∥ c)", "relative_intensity": 19, "raman_active": true, "kinetic_energy": "H 90%", "motion": "stretches N–H antisymmetrically"}, {"frequency_cm-1": 3461, "symmetry": "A", "relative_intensity": null, "raman_active": true, "kinetic_energy": "H 90%", "motion": "stretches N–H antisymmetrically"}, {"frequency_cm-1": 3465, "symmetry": "B2 (∥ b)", "relative_intensity": 97, "raman_active": true, "kinetic_energy": "H 90%", "motion": "stretches N–H antisymmetrically"}]}, "ground_state": {"method": "r²SCAN+rVV10", "program": "our DFT code", "energy_above_hull_meV_per_atom": 127, "magnetic_order_without_4f_moments": "none"}, "notes_on_the_results": {"notes": ["The second strongest line, at 3465 cm⁻¹, is 97% as strong as the strongest, so a small error could make them change places.", "The Born charges, as means over directions and each element's atoms, are −0.96 for N, 0.24 for H, 4.25 for Tb, 1.50 for C and −1.50 for O. A line's dipole needn't follow from the mean Born charges, since their principal values run from −1.59 to −0.54 for N, from −0.28 to 0.91 for H, from 0.22 to 3.57 for C and from −3.21 to −0.59 for O.", "The lowest vibration at Γ, at 27 cm⁻¹, is too near zero to tell whether the crystal would distort.", "The stiffness against its softest strain is too small, or too uncertain, to tell whether the structure is mechanically stable."]}, "run_times": {"this_property": ["Our DFT code, r²SCAN+rVV10 finite-difference Γ-point phonons with their ground state (50 atoms, 24 k-points): 2.2 h on 16 vCPUs (Intel Xeon).", "Our DFT code, r²SCAN DFPT permittivity and Born charges with their ground state (50 atoms, 24 k-points): 4.5 min on 16 vCPUs (Intel Xeon).", "Together these used 37 vCPU-hours."]}}